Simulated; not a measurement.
{"film": "amorphous Y₂Si₂O₇", "gas": "NH₃", "bond": "Y–O", "reaction": "Y–O + NH₃ → Y–NH₂ + H–O", "method": "Plane-wave PAW DFT in VASP 6.6.1, at Γ, in fixed periodic cells with one molecule and no spin. The learned potential PET-MAD, with D3(BJ), proposed paths from each bond's roomiest sides, chose the bonds that DFT repeats, and chose the optimiser's steps. r²SCAN+rVV10 converged every minimum and saddle on its own forces at 400 eV, and relaxed down both sides of each saddle. Vibrations, and the energies that an outcome or a doubt quotes, are also at those settings. The other energies are single points at those structures, at 600 eV and with harder PAW datasets for most non-metals, in r²SCAN+rVV10, r²SCAN, rev-vdW-DF2 and PBE0-D3(BJ), of which the last three may prefer other structures. The top and the products were also tried as a triplet and with opposed spins, in r²SCAN+rVV10.", "cells": "The film is modelled by 5 periodic cells, with no surface, which were chosen from 8 for a low energy and a wide gap. They were quenched from the melt, with springs to keep hot anions from pairing: 5 by the learned potential NEP89, under 1 GPa, at a median of about 9 K/ps. The learned potential PET-MAD-S 1.6 then annealed each briefly and kept whichever of 210 or more local disturbances lowered it, and r²SCAN+rVV10 relaxed it to zero stress. This record uses 3 of them, with their atoms relaxed again in VASP.", "atoms_in_a_cell": {"O": 70, "Si": 20, "Y": 20}, "check_against_measurements": "These reactions missed our check against the literature, which is thin, and covers only H₂O and H₂ at Si–O, Ge–O, Si–Si and Si–N. With zero-point energies, r²SCAN+rVV10's lowest energies of reaction were 0.5 to 1.6 eV under four measured enthalpies, in silica, a sodium silicate and amorphous silicon, with one sign right. That mean error of 1.1 eV, or 530% of their size, misses both our first mark of 35% and the looser 0.3 eV that replaced it. Looking afterwards, we found each measured value between our lowest and typical ones, so these quickly made cells' most strained bonds are probably weaker than those that such measurements see. Only two of three measured orders were right, as H₂ came out harder to free from silicon than from its nitride. Two barriers met their mark of 25% on average, which says little: H₂'s release from silicon was 36% too high, and SiO₂'s typical barrier for H₂O matched a value that a model only extrapolates from the growth of cracks.", "known_errors": "In 14 such reactions of small molecules, all four functionals put the top too low against CCSD(T), by 0.16 to 0.23 eV on average (12 to 18%). So their agreement doesn't bound the error, and a rate may be 10³ to 10⁴ times too high at 25 °C, though tunnelling would raise the true one. Their energies of reaction were 0.03 to 0.05 eV off (4 to 8%). At 26 bonds in films, none of them a sulphide or selenide, our second DFT code agreed in r²SCAN+rVV10 to about 0.01 eV (1 to 2%). So did a 2×2×2 mesh, but for In₂O₃ and silicon's Si–Si, where it was 0.05 to 0.08 eV higher (3 to 13%). The search can miss the molecule's lowest pose near a bond, which leaves a barrier too low. The rest is by the learned potential. In a cell twice as wide, tops moved by 0.05 eV on average (3%) and products by 0.08 eV (13%), mostly down. The choice of random bonds leaves a typical value unsure by about 0.2 eV (11% of a top, and 27% of an energy of reaction), and a lowest value depends on these cells' few most strained bonds. The search is less sure in a film with a metal. In three of six such cases, twice the effort found a top or products 0.3 to 0.4 eV lower (about half the lowest values' mean size). It moved medians by up to 0.4 eV (45% of their mean size) for H₂O, and by up to 1.9 eV (160%) for HBr in Al₂O₃, so a large molecule's typical values in a dense film mean little.", "definitions": "The molecule H–Y splits across one of the film's bonds M–X, to give M–Y and X–H. Here M is Y, X is O, and Y is the molecule's N. At a metal, Y usually ends among several cations, of which M is only one and needn't be the nearest, so a film's different bonds can give much the same products. Energies over the free gas include the strain of making room in a cell of fixed volume, which a surface would spare, and which can outweigh the bonds' own energies in a dense film or for a large molecule. The molecule reacts alone, inside the film. A second molecule, a surface, a charge or a radical can lower the barrier greatly. Other reactions, as where H goes to an atom that isn't bonded to M, weren't searched, and may be easier or end lower. These products too may lie lower once they have moved further apart. The top is the path's highest saddle, and the barrier counts from the lowest minimum found before it, which is usually the intact molecule near the bond or bound to M. Its way through the film to that minimum isn't included, and may be the slower step. The potential also proposed other forms of the molecule and of the products near the path's two ends, and the ways between those and the path weren't followed. The energy of reaction is that of the products' lowest form found. Where the film relaxed lower once the gas was taken away, energies count from that. Rates are for one bond, by harmonic transition-state theory, with no tunnelling or back reaction. Only the molecule, M, X and X's own H vibrate, none more softly than 60 cm⁻¹. A prefactor goes with the barrier as given, and so holds the zero-point term. The rate at 1 bar is the rate once there times the chance that a molecule is there, in equilibrium with an ideal gas, and free energies have each gas at 1 bar. The film needn't last at these temperatures.", "search": "The cells have 384 such bonds. The potential searched 24 at random, and 24 more whose tops or products were their cell's lowest in a quicker look at the rest. At the random ones it found a saddle at 16, products that didn't last at 5, the molecule splitting at another bond first at 2 and other bonds reacting too or instead at 1. Those counts aren't DFT's.", "summary_eV": {"the lowest top over the free gas": {"r²SCAN+rVV10": -0.09, "r²SCAN": 0.21, "rev-vdW-DF2": 0.15, "PBE0-D3(BJ)": -0.18, "note": "M and X stay bonded."}, "the barrier at the bond with the lowest top": {"r²SCAN+rVV10": 0.72, "r²SCAN": 0.71, "rev-vdW-DF2": 0.75, "PBE0-D3(BJ)": 0.62, "note": "M and X stay bonded."}, "the lowest energy of reaction": {"r²SCAN+rVV10": -0.6, "r²SCAN": -0.3, "rev-vdW-DF2": -0.36, "PBE0-D3(BJ)": -0.7, "note": "M and X stay bonded."}, "a typical top over the free gas": {"r²SCAN+rVV10": 2.4, "r²SCAN": 2.72, "rev-vdW-DF2": 2.56, "PBE0-D3(BJ)": 2.34, "note": "It's over 3 bonds. M and X stay bonded at 3 of them."}, "a typical barrier": {"note": "None is given at a metal, where it would mostly measure dragging a bound molecule from another cation to a crowded bond."}, "a typical energy of reaction": {"r²SCAN+rVV10": 1.51, "r²SCAN": 1.84, "rev-vdW-DF2": 1.69, "PBE0-D3(BJ)": 1.56, "note": "It's over 3 bonds. M and X stay bonded at 3 of them."}}, "methods_agree_on": {"the sign of the lowest energy of reaction": true, "the sign of a typical energy of reaction": true, "the order of the bonds' tops": false, "the order of their energies of reaction": false}, "bonds": [{"cell": 1, "atoms_M_and_X": [99, 53], "chosen_for": "being typical", "outcome": "The path has one saddle. The barrier counts from another minimum of the molecule's, which lies 0.31 eV under the path's start. The products' lowest form is 0.23 eV under the path's own end. M and X stay bonded in the products.", "over_the_free_gas_and_the_bare_film_eV": {"before the top": {"r²SCAN+rVV10": -0.38, "r²SCAN": -0.06, "rev-vdW-DF2": -0.14, "PBE0-D3(BJ)": -0.31}, "top": {"r²SCAN+rVV10": 2.39, "r²SCAN": 2.72, "rev-vdW-DF2": 2.5, "PBE0-D3(BJ)": 2.4}, "products": {"r²SCAN+rVV10": 0.81, "r²SCAN": 1.13, "rev-vdW-DF2": 1.05, "PBE0-D3(BJ)": 0.84}}, "barrier_eV": {"r²SCAN+rVV10": 2.76, "r²SCAN": 2.78, "rev-vdW-DF2": 2.65, "PBE0-D3(BJ)": 2.71}, "r²SCAN+rVV10": {"zero-point_energies_to_add_eV": {"before the top": 0.15, "top": 0.03, "products": 0.1}, "top's_imaginary_wavenumber_with_the_rest_of_the_film_held_per_cm": 1184, "bare_film": {"M's_neighbours_Å": "O 2.17, O 2.19, O 2.30, O 2.33, O 2.44, O 2.53, O 2.57", "X's_neighbours_Å": "Y 2.19, Y 2.28, Y 2.30, Y 2.30", "angles_at_X_from_M_degrees": [98, 105, 125], "distances_Å": {"M–X": 2.3}, "Bader_charges": {"M": 2.22, "X": -1.41}, "gap_at_Γ_eV": {"r²SCAN+rVV10": 4.9, "PBE0-D3(BJ)": 6.87}}, "before the top": {"distances_Å": {"M–X": 2.25, "M–Y": 2.72, "Y–H": 1.03, "X–H": 5.36}, "Bader_charges": {"M": 2.18, "X": -1.4, "Y": -1.31, "H": 0.41}, "Y's_neighbours_Å": "H 1.03, H 1.03, H 1.03, Y 2.65, Y 2.72", "other_bonds_changed": {"made": {"O–Y": 3, "Y–N(Y)": 1}, "parted": {"O–Y": 2, "O–Y(M)": 1}}, "gap_at_Γ_eV": {"r²SCAN+rVV10": 4.71, "PBE0-D3(BJ)": 6.67}}, "top": {"distances_Å": {"M–X": 2.28, "M–Y": 2.38, "Y–H": 1.37, "X–H": 1.23}, "Bader_charges": {"M": 2.17, "X": -1.37, "Y": -1.42, "H": 0.51}, "other_bonds_changed": {"made": {"O–Y(M)": 1, "O–Y": 3, "Y–N(Y)": 1}, "parted": {"O–Y": 2, "O–Y(M)": 1}}, "gap_at_Γ_eV": {"r²SCAN+rVV10": 4.42, "PBE0-D3(BJ)": 6.33}}, "products": {"distances_Å": {"M–X": 2.51, "M–Y": 2.35, "Y–H": 4.98, "X–H": 1.0}, "Bader_charges": {"M": 2.17, "X": -1.39, "Y": -1.43, "H": 0.62}, "Y's_neighbours_Å": "H 1.02, H 1.03, Y 2.24, Y 2.35", "other_bonds_changed": {"made": {"O–Y": 3, "Y–N(Y)": 1}, "parted": {"O–Y": 3, "O–Y(M)": 1}}, "gap_at_Γ_eV": {"r²SCAN+rVV10": 3.96, "PBE0-D3(BJ)": 5.82}}, "atoms_about_M_at_the_top_Å": "Y(M) 0.00 0.00 0.00; H(H) 1.49 1.04 0.97; O -1.70 -1.24 -0.24; O 0.65 -1.35 1.70; O(X) 2.19 0.64 0.03; O 0.35 0.72 -2.16; O -1.77 1.50 -0.03; N(Y) 0.55 1.29 1.93; H -0.46 1.46 1.84; O 1.55 -1.75 -0.85; O 0.62 2.87 -0.07; H 0.93 2.21 2.12; Y 2.88 -1.38 0.95; Y 2.59 -0.45 -2.44; Y 1.11 -0.07 3.61; Y 2.82 2.68 -0.58; O 3.10 0.25 2.45; O 2.69 2.93 1.84; Si 3.76 1.69 2.05; O 3.80 1.47 -2.17; O -0.50 1.42 4.50; O 4.62 1.84 0.67; O 0.48 3.80 3.25", "rates": {"25 °C": {"log10_prefactor_per_s": 14.5, "log10_rate_once_there_per_s": -32.2, "log10_rate_at_1_bar_per_s": -36.1, "its_range_over_the_methods": [-41.7, -36.1], "free_energy_of_reaction_eV": 1.37}, "400 °C": {"log10_prefactor_per_s": 13.4, "log10_rate_once_there_per_s": -7.3, "log10_rate_at_1_bar_per_s": -13.7, "its_range_over_the_methods": [-16.2, -13.7], "free_energy_of_reaction_eV": 2.01}, "900 °C": {"log10_prefactor_per_s": 13.1, "log10_rate_once_there_per_s": 1.2, "log10_rate_at_1_bar_per_s": -5.9, "its_range_over_the_methods": [-7.4, -5.9], "free_energy_of_reaction_eV": 2.82}}}}, {"cell": 2, "atoms_M_and_X": [108, 48], "chosen_for": "a low top", "outcome": "The path has one saddle.", "over_the_free_gas_and_the_bare_film_eV": {"before the top": {"r²SCAN+rVV10": -0.38, "r²SCAN": -0.05, "rev-vdW-DF2": -0.16, "PBE0-D3(BJ)": -0.38}, "top": {"r²SCAN+rVV10": 0.13, "r²SCAN": 0.46, "rev-vdW-DF2": 0.32, "PBE0-D3(BJ)": 0.15}, "products": {"r²SCAN+rVV10": 0.03, "r²SCAN": 0.35, "rev-vdW-DF2": 0.27, "PBE0-D3(BJ)": 0.01}}, "barrier_eV": {"r²SCAN+rVV10": 0.51, "r²SCAN": 0.51, "rev-vdW-DF2": 0.48, "PBE0-D3(BJ)": 0.53}, "r²SCAN+rVV10": {"zero-point_energies_to_add_eV": {"before the top": 0.15, "top": 0.0, "products": 0.12}, "top's_imaginary_wavenumber_with_the_rest_of_the_film_held_per_cm": 420, "bare_film": {"M's_neighbours_Å": "O 2.25, O 2.30, O 2.32, O 2.32, O 2.39, O 2.47, O 2.68, O 2.68", "X's_neighbours_Å": "Si 1.65, Y 2.39, Y 2.47", "angles_at_X_from_M_degrees": [92, 112], "distances_Å": {"M–X": 2.39}, "Bader_charges": {"M": 2.27, "X": -1.57}, "gap_at_Γ_eV": {"r²SCAN+rVV10": 4.62, "PBE0-D3(BJ)": 6.63}}, "before the top": {"distances_Å": {"M–X": 2.81, "M–Y": 2.51, "Y–H": 1.02, "X–H": 2.01}, "Bader_charges": {"M": 2.28, "X": -1.56, "Y": -1.37, "H": 0.48}, "Y's_neighbours_Å": "H 1.02, H 1.02, H 1.03, Y 2.51, Y 2.61", "other_bonds_changed": {"made": {"Y–N(Y)": 1}}, "gap_at_Γ_eV": {"r²SCAN+rVV10": 4.7, "PBE0-D3(BJ)": 6.7}}, "top": {"distances_Å": {"M–X": 3.24, "M–Y": 2.36, "Y–H": 1.38, "X–H": 1.12}, "Bader_charges": {"M": 2.27, "X": -1.51, "Y": -1.47, "H": 0.61}, "other_bonds_changed": {"made": {"Y–N(Y)": 1}, "parted": {"O–Y": 1}}, "gap_at_Γ_eV": {"r²SCAN+rVV10": 4.65, "PBE0-D3(BJ)": 6.63}}, "products": {"distances_Å": {"M–X": 3.18, "M–Y": 2.33, "Y–H": 2.0, "X–H": 0.98}, "Bader_charges": {"M": 2.26, "X": -1.5, "Y": -1.46, "H": 0.66}, "Y's_neighbours_Å": "H 1.02, H 1.02, Y 2.33, Y 2.37", "other_bonds_changed": {"made": {"Y–N(Y)": 1}, "parted": {"O–Y": 1}}, "gap_at_Γ_eV": {"r²SCAN+rVV10": 4.58, "PBE0-D3(BJ)": 6.45}}, "atoms_about_M_at_the_top_Å": "Y(M) 0.00 0.00 0.00; O 2.17 0.26 -0.44; O 1.09 -1.73 1.15; N(Y) 0.43 1.75 1.53; O -0.08 -0.48 -2.31; O -0.88 -2.19 -0.47; O -2.19 0.99 0.12; O -0.30 2.19 -1.28; H -0.53 1.85 1.88; O -1.72 -0.82 1.90; H(H) 0.75 0.91 2.58; Si -0.93 -1.86 -2.02; H 0.60 2.71 1.25; O(X) 0.73 -0.05 3.16; Si 1.77 -1.13 2.48; Y 2.90 1.81 1.16; O 2.06 3.12 -0.37; O 3.13 -0.34 2.07; Y -1.40 0.03 4.07; O 1.99 -2.45 3.39; O 2.47 1.93 3.62; O -1.29 2.22 4.09; O -0.87 4.22 2.32; O -0.43 -1.83 4.97; Si 2.36 1.05 5.05; O 2.87 -0.49 5.04; O 0.83 0.92 5.69", "rates": {"25 °C": {"log10_prefactor_per_s": 14.9, "log10_rate_once_there_per_s": 6.4, "log10_rate_at_1_bar_per_s": 2.6, "its_range_over_the_methods": [-3.0, 2.6], "free_energy_of_reaction_eV": 0.61}, "400 °C": {"log10_prefactor_per_s": 13.7, "log10_rate_once_there_per_s": 9.9, "log10_rate_at_1_bar_per_s": 3.5, "its_range_over_the_methods": [1.1, 3.5], "free_energy_of_reaction_eV": 1.25}, "900 °C": {"log10_prefactor_per_s": 13.3, "log10_rate_once_there_per_s": 11.1, "log10_rate_at_1_bar_per_s": 4.1, "its_range_over_the_methods": [2.7, 4.1], "free_energy_of_reaction_eV": 2.06}}}}, {"cell": 2, "atoms_M_and_X": [110, 59], "chosen_for": "being typical", "outcome": "The path has one saddle. With the rest of the film held, the reacting atoms have no unstable vibration at the top, so their softest stands in for it, and any rate is rougher. M and X stay bonded in the products.", "over_the_free_gas_and_the_bare_film_eV": {"before the top": {"r²SCAN+rVV10": 1.75, "r²SCAN": 2.06, "rev-vdW-DF2": 1.87, "PBE0-D3(BJ)": 1.66}, "top": {"r²SCAN+rVV10": 2.48, "r²SCAN": 2.77, "rev-vdW-DF2": 2.68, "PBE0-D3(BJ)": 2.28}, "products": {"r²SCAN+rVV10": 1.85, "r²SCAN": 2.17, "rev-vdW-DF2": 2.06, "PBE0-D3(BJ)": 1.88}}, "barrier_eV": {"r²SCAN+rVV10": 0.73, "r²SCAN": 0.71, "rev-vdW-DF2": 0.81, "PBE0-D3(BJ)": 0.63}, "r²SCAN+rVV10": {"zero-point_energies_to_add_eV": {"before the top": 0.12, "top": 0.08, "products": 0.13}, "bare_film": {"M's_neighbours_Å": "O 2.22, O 2.23, O 2.25, O 2.26, O 2.29, O 2.37, O 2.44", "X's_neighbours_Å": "Si 1.59, Y 2.27, Y 2.37", "angles_at_X_from_M_degrees": [87, 129], "distances_Å": {"M–X": 2.37}, "Bader_charges": {"M": 2.28, "X": -1.56}, "gap_at_Γ_eV": {"r²SCAN+rVV10": 4.62, "PBE0-D3(BJ)": 6.63}}, "before the top": {"distances_Å": {"M–X": 2.42, "M–Y": 2.54, "Y–H": 1.03, "X–H": 1.88}, "Bader_charges": {"M": 2.26, "X": -1.55, "Y": -1.56, "H": 0.48}, "Y's_neighbours_Å": "H 1.03, H 1.03, H 1.05, Y 2.26, Y 2.54", "other_bonds_changed": {"made": {"O–Y": 4, "Y–N(Y)": 1}, "parted": {"O–Y": 4, "O–Y(M)": 1}}, "gap_at_Γ_eV": {"r²SCAN+rVV10": 5.02, "PBE0-D3(BJ)": 7.0}}, "top": {"distances_Å": {"M–X": 2.68, "M–Y": 2.35, "Y–H": 1.73, "X–H": 1.01}, "Bader_charges": {"M": 2.27, "X": -1.48, "Y": -1.41, "H": 0.64}, "other_bonds_changed": {"made": {"O–Y": 4, "Y–N(Y)": 1}, "parted": {"O–Y": 3}}, "gap_at_Γ_eV": {"r²SCAN+rVV10": 4.84, "PBE0-D3(BJ)": 6.76}}, "products": {"distances_Å": {"M–X": 2.51, "M–Y": 2.44, "Y–H": 2.93, "X–H": 0.98}, "Bader_charges": {"M": 2.3, "X": -1.44, "Y": -1.52, "H": 0.63}, "Y's_neighbours_Å": "H 1.02, H 1.03, Y 2.30, Y 2.36, Y 2.44", "other_bonds_changed": {"made": {"O–Y": 6, "Y–N(Y)": 2}, "parted": {"O–Y": 6}}, "gap_at_Γ_eV": {"r²SCAN+rVV10": 4.81, "PBE0-D3(BJ)": 6.78}}, "atoms_about_M_at_the_top_Å": "Y(M) 0.00 0.00 0.00; O -1.67 -0.97 1.05; O 0.04 -1.97 -1.00; O -1.40 1.69 -0.51; O 0.25 0.34 -2.27; N(Y) 1.78 1.54 -0.11; H 1.04 2.12 0.29; O 0.80 1.02 2.09; H(H) 2.46 -0.04 -0.23; O 1.38 -1.37 1.62; O(X) 2.40 -0.83 -0.85; H 1.79 1.76 -1.11; Si 1.82 -0.16 2.60; Y 1.59 -2.93 0.25; O 0.43 3.29 -1.70; Si 3.32 -0.41 -2.18; O 3.42 0.08 2.59; O 3.10 1.10 -2.80; Y 3.17 3.21 0.38; O 2.99 -1.53 -3.29; O 4.77 -0.59 -1.49", "rates": {"25 °C": {"log10_prefactor_per_s": 13.5, "log10_rate_once_there_per_s": 1.1, "log10_rate_at_1_bar_per_s": -38.3, "its_range_over_the_methods": [-43.2, -34.9], "free_energy_of_reaction_eV": 2.44}, "400 °C": {"log10_prefactor_per_s": 13.3, "log10_rate_once_there_per_s": 7.9, "log10_rate_at_1_bar_per_s": -14.5, "its_range_over_the_methods": [-16.7, -13.0], "free_energy_of_reaction_eV": 3.09}, "900 °C": {"log10_prefactor_per_s": 13.3, "log10_rate_once_there_per_s": 10.2, "log10_rate_at_1_bar_per_s": -6.2, "its_range_over_the_methods": [-7.5, -5.4], "free_energy_of_reaction_eV": 3.92}}}}, {"cell": 3, "atoms_M_and_X": [105, 11], "chosen_for": "a low top and low products", "outcome": "The path has one saddle. M and X stay bonded in the products.", "over_the_free_gas_and_the_bare_film_eV": {"before the top": {"r²SCAN+rVV10": -0.82, "r²SCAN": -0.5, "rev-vdW-DF2": -0.6, "PBE0-D3(BJ)": -0.8}, "top": {"r²SCAN+rVV10": -0.09, "r²SCAN": 0.21, "rev-vdW-DF2": 0.15, "PBE0-D3(BJ)": -0.18}, "products": {"r²SCAN+rVV10": -0.6, "r²SCAN": -0.3, "rev-vdW-DF2": -0.36, "PBE0-D3(BJ)": -0.7}}, "barrier_eV": {"r²SCAN+rVV10": 0.72, "r²SCAN": 0.71, "rev-vdW-DF2": 0.75, "PBE0-D3(BJ)": 0.62}, "r²SCAN+rVV10": {"zero-point_energies_to_add_eV": {"before the top": 0.14, "top": 0.07, "products": 0.09}, "top's_imaginary_wavenumber_with_the_rest_of_the_film_held_per_cm": 434, "bare_film": {"M's_neighbours_Å": "O 2.26, O 2.31, O 2.32, O 2.41, O 2.43, O 2.59, O 2.61, O 2.62", "X's_neighbours_Å": "Si 1.61, Y 2.26, Y 2.51", "angles_at_X_from_M_degrees": [98, 141], "distances_Å": {"M–X": 2.26}, "Bader_charges": {"M": 2.32, "X": -1.56}, "gap_at_Γ_eV": {"r²SCAN+rVV10": 4.72, "PBE0-D3(BJ)": 6.71}}, "before the top": {"distances_Å": {"M–X": 2.36, "M–Y": 2.41, "Y–H": 1.03, "X–H": 2.34}, "Bader_charges": {"M": 2.31, "X": -1.56, "Y": -1.34, "H": 0.45}, "Y's_neighbours_Å": "H 1.02, H 1.02, H 1.03, Y 2.41, Y 2.78", "other_bonds_changed": {"made": {"Y–N(Y)": 1}}, "gap_at_Γ_eV": {"r²SCAN+rVV10": 4.77, "PBE0-D3(BJ)": 6.74}}, "top": {"distances_Å": {"M–X": 2.7, "M–Y": 2.32, "Y–H": 1.95, "X–H": 0.99}, "Bader_charges": {"M": 2.29, "X": -1.49, "Y": -1.51, "H": 0.63}, "other_bonds_changed": {"made": {"Y–N(Y)": 1}, "parted": {"O–Y": 1}}, "gap_at_Γ_eV": {"r²SCAN+rVV10": 4.34, "PBE0-D3(BJ)": 6.18}}, "products": {"distances_Å": {"M–X": 2.53, "M–Y": 2.29, "Y–H": 3.29, "X–H": 0.99}, "Bader_charges": {"M": 2.29, "X": -1.52, "Y": -1.52, "H": 0.69}, "Y's_neighbours_Å": "H 1.02, H 1.02, Y 2.29, Y 2.29", "other_bonds_changed": {"made": {"Y–N(Y)": 1}, "parted": {"O–Y": 1}}, "gap_at_Γ_eV": {"r²SCAN+rVV10": 4.04, "PBE0-D3(BJ)": 5.89}}, "atoms_about_M_at_the_top_Å": "Y(M) 0.00 0.00 0.00; O -1.31 0.04 -1.80; N(Y) -1.81 -1.29 0.66; O -0.97 1.99 0.76; O 1.09 1.89 -1.01; H(H) -0.70 -0.77 2.18; O 0.43 -2.43 -0.30; O 1.92 -0.60 -1.46; O(X) -0.58 0.11 2.63; O 1.86 -1.00 1.82; O 1.86 1.45 1.51; H -1.49 -2.25 0.79; H -2.53 -1.12 1.35; Y -3.15 -1.19 -1.32; Y 0.09 2.63 2.85; Si -1.97 0.44 3.49; O -3.29 0.01 2.63; O 0.11 -3.17 2.94; O -1.88 2.00 3.82; O -1.88 -0.49 4.78", "rates": {"25 °C": {"log10_prefactor_per_s": 13.8, "log10_rate_once_there_per_s": 1.6, "log10_rate_at_1_bar_per_s": 1.6, "its_range_over_the_methods": [0.0, 3.4], "free_energy_of_reaction_eV": -0.04}, "400 °C": {"log10_prefactor_per_s": 13.3, "log10_rate_once_there_per_s": 7.9, "log10_rate_at_1_bar_per_s": 4.8, "its_range_over_the_methods": [2.5, 5.4], "free_energy_of_reaction_eV": 0.6}, "900 °C": {"log10_prefactor_per_s": 13.2, "log10_rate_once_there_per_s": 10.1, "log10_rate_at_1_bar_per_s": 4.9, "its_range_over_the_methods": [3.5, 5.2], "free_energy_of_reaction_eV": 1.41}}}}, {"cell": 3, "atoms_M_and_X": [109, 60], "chosen_for": "being typical", "outcome": "The path has one saddle. The barrier counts from another minimum of the molecule's, which lies 0.07 eV under the path's start. M and X stay bonded in the products.", "over_the_free_gas_and_the_bare_film_eV": {"before the top": {"r²SCAN+rVV10": -0.15, "r²SCAN": 0.17, "rev-vdW-DF2": 0.03, "PBE0-D3(BJ)": -0.13}, "top": {"r²SCAN+rVV10": 2.34, "r²SCAN": 2.67, "rev-vdW-DF2": 2.49, "PBE0-D3(BJ)": 2.35}, "products": {"r²SCAN+rVV10": 1.87, "r²SCAN": 2.21, "rev-vdW-DF2": 1.98, "PBE0-D3(BJ)": 1.96}}, "barrier_eV": {"r²SCAN+rVV10": 2.49, "r²SCAN": 2.49, "rev-vdW-DF2": 2.46, "PBE0-D3(BJ)": 2.48}, "r²SCAN+rVV10": {"zero-point_energies_to_add_eV": {"before the top": 0.14, "top": 0.06, "products": 0.09}, "top's_imaginary_wavenumber_with_the_rest_of_the_film_held_per_cm": 554, "bare_film": {"M's_neighbours_Å": "O 2.20, O 2.25, O 2.30, O 2.32, O 2.36, O 2.67, O 2.70", "X's_neighbours_Å": "Si 1.61, Y 2.24, Y 2.30, Y 2.83", "angles_at_X_from_M_degrees": [98, 105, 129], "distances_Å": {"M–X": 2.3}, "Bader_charges": {"M": 2.29, "X": -1.56}, "gap_at_Γ_eV": {"r²SCAN+rVV10": 4.72, "PBE0-D3(BJ)": 6.71}}, "before the top": {"distances_Å": {"M–X": 2.26, "M–Y": 2.56, "Y–H": 1.02, "X–H": 3.53}, "Bader_charges": {"M": 2.29, "X": -1.56, "Y": -1.3, "H": 0.42}, "Y's_neighbours_Å": "H 1.02, H 1.02, H 1.03, Y 2.56", "gap_at_Γ_eV": {"r²SCAN+rVV10": 4.8, "PBE0-D3(BJ)": 6.77}}, "top": {"distances_Å": {"M–X": 2.49, "M–Y": 2.48, "Y–H": 1.85, "X–H": 1.0}, "Bader_charges": {"M": 2.25, "X": -1.5, "Y": -1.4, "H": 0.63}, "other_bonds_changed": {"made": {"O–Y(M)": 1, "Y–N(Y)": 1}, "parted": {"O–Y(M)": 1, "O–Y": 1}}, "gap_at_Γ_eV": {"r²SCAN+rVV10": 4.17, "PBE0-D3(BJ)": 6.02}}, "products": {"distances_Å": {"M–X": 2.33, "M–Y": 2.43, "Y–H": 3.07, "X–H": 1.05}, "Bader_charges": {"M": 2.26, "X": -1.51, "Y": -1.45, "H": 0.65}, "Y's_neighbours_Å": "H 1.02, H 1.02, Y 2.37, Y 2.43, Y 2.98", "other_bonds_changed": {"made": {"O–Y": 2, "Y–N(Y)": 1}, "parted": {"O–Y": 1, "O–Y(M)": 1}}, "gap_at_Γ_eV": {"r²SCAN+rVV10": 4.2, "PBE0-D3(BJ)": 6.05}}, "atoms_about_M_at_the_top_Å": "Y(M) 0.00 0.00 0.00; O 1.55 1.57 -0.25; H(H) 0.90 -1.58 1.36; O -1.91 -1.21 0.42; O -0.62 1.79 1.39; O -0.53 -0.84 -2.24; N(Y) 0.49 -2.42 -0.24; O(X) 0.20 -1.39 2.06; O -2.21 0.94 -0.91; H -0.38 -2.51 -0.75; O 2.63 -0.99 0.30; H 1.25 -2.49 -0.91; O 1.16 0.58 3.46; Si 0.39 -0.78 3.59; Y -2.73 -1.47 2.50; Si 3.31 -2.14 1.17; Y 0.18 -3.84 1.70; O 3.06 -1.56 2.66; O -1.08 -0.83 4.22; O -1.50 -4.22 0.49; O 2.50 -3.61 1.17; O -1.63 -3.46 3.07; O 1.25 -1.93 4.38", "rates": {"25 °C": {"log10_prefactor_per_s": 13.8, "log10_rate_once_there_per_s": -28.3, "log10_rate_at_1_bar_per_s": -35.6, "its_range_over_the_methods": [-41.2, -35.6], "free_energy_of_reaction_eV": 2.42}, "400 °C": {"log10_prefactor_per_s": 13.2, "log10_rate_once_there_per_s": -5.4, "log10_rate_at_1_bar_per_s": -13.3, "its_range_over_the_methods": [-15.7, -13.3], "free_energy_of_reaction_eV": 3.08}, "900 °C": {"log10_prefactor_per_s": 13.1, "log10_rate_once_there_per_s": 2.4, "log10_rate_at_1_bar_per_s": -5.4, "its_range_over_the_methods": [-6.8, -5.4], "free_energy_of_reaction_eV": 3.9}}}}], "run_times": ["r²SCAN+rVV10 relaxation of the film alone, in VASP, 3 runs (110 atoms): 250 to 1,769 s each on 16 vCPUs (AMD EPYC).", "a search for the reaction's paths with the learned potential PET-MAD and D3(BJ), 3 runs (114 atoms): 3,669 to 6,555 s each on 8 vCPUs (Intel Xeon).", "r²SCAN+rVV10 search for the saddle and its two sides, in VASP, with the learned potential PET-MAD choosing the steps, 5 runs (114 atoms): 2,662 to 4,599 s each on 16 vCPUs (AMD EPYC, Intel Xeon).", "r²SCAN+rVV10 relaxation of the products, in VASP, with the learned potential PET-MAD choosing the steps, 5 runs (114 atoms): 365 to 953 s each on 16 vCPUs (AMD EPYC, Intel Xeon).", "single points in r²SCAN+rVV10, then rev-vdW-DF2, then r²SCAN, then PBE0-D3(BJ), in VASP, 19 runs (4 to 114 atoms): 165 to 3,926 s each on 16 vCPUs (AMD EPYC, Intel Xeon).", "r²SCAN+rVV10 vibrations of the reacting atoms, by finite differences, in VASP, 20 runs (110 to 114 atoms): 790 to 3,955 s each on 16 vCPUs (AMD EPYC, Intel Xeon).", "r²SCAN+rVV10 single points with no spin, opposed spins and as a triplet, in VASP, 10 runs (114 atoms): 625 to 4,342 s each on 16 vCPUs (AMD EPYC, Intel Xeon).", "r²SCAN+rVV10 relaxation of the film once the gas is taken out, in VASP, with the learned potential PET-MAD choosing the steps, 5 runs (110 atoms): 430 to 1,639 s each on 16 vCPUs (AMD EPYC, Intel Xeon).", "r²SCAN+rVV10 relaxation and vibrations of the free gas, in VASP (4 atoms): 650 s on 16 vCPUs (Intel Xeon)."]}